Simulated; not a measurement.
{"fragment": "Al(CH3)2Cl", "formula": "AlC2H6Cl", "covered_by": "Rh*, 16 in the cell, or 15.8 a nm²", "face": "RhAl(110)", "about": "Part of a network of reactions for the thermal atomic layer deposition of RhAl on itself. The slab was cut from the crystal at rev-vdW-DF2's lattice (a = 2.990 Å), and is 6.4 Å thick, with its lowest 50% of atoms held and Al and Rh outermost. In rev-vdW-DF2 it had the lowest surface energy of 8 endings of 5 low-index faces that aren't polar, each in its smallest cell, at chemical potentials midway between those of the film's equilibria with its two neighbouring solids. In rev-vdW-DF2's tests of this slab with Cl, CO and an adatom, a finer k-mesh than the energies' moved an energy of adsorption by up to 0.04 eV (2.3%), a wider cell (where the site was the same) by 0.009 eV (0.5%), and more held layers by 0.06 eV (3.7%), where the percentages are of those energies' mean size.", "method": "Plane-wave PAW DFT in our DFT code. rev-vdW-DF2 made the structures and vibrations, from starts that learned potentials proposed, and r²SCAN+rVV10, optB88-vdW and RPBE are single points on those structures. optB88-vdW is close kin to rev-vdW-DF2, so their agreement shows little. RPBE has no dispersion, so it binds large fragments too weakly, to the slab and to each other. A star marks what is adsorbed. Energies are electronic, with no zero-point energy unless they say so. PET-MAD ran with D3 dispersion. The slab is Al32Rh32, with its lowest 32 atoms held, in a cell of 1.01 nm² by 25 Å, with a dipole correction. Its k-mesh is 2×2 shifted for structures and 3×3 for energies, which are extrapolated from a Gaussian smearing of 0.2 eV. Each energy had a search for lower electronic states. rev-vdW-DF2's also tested for a magnet, and the other methods have spin only where it found one. In a bond or a structure the slab's atoms are marked (s) and the layer's (l), and z is from the slab's highest atom under the layer alone. Atoms count as bonded within 1.22 times the sum of their covalent radii plus 0.1 Å, and hollows of different stacking aren't told apart. Wavenumbers are with the slab held still, so by the reduced mass the stretch of a bond to one of its atoms is too low, by up to about half where that atom is much the lighter. The layer is held still too, so the stretch of a heavy atom's bond to one of its light atoms can be several times too low. The layer serves as the surface. Its atoms stay near their places in the lowest arrangement found in which all touch the slab, and none of the slab's moves by over about 1.8 Å. Each energy is taken against that layer alone. Whatever the equation names is added to the whole layer. Whether such a layer would form, or last at a process's temperature, isn't tested here.", "the_layer_alone_in_rev-vdW-DF2": {"copies_by_their_bonds": {"Rh to 1 Al and 2 Rh": 6, "Rh to 2 Al and 1 Rh": 6, "Rh to 2 Al and 2 Rh": 4}, "contacts_of_bonding_length_between_copies": {"Rh–Rh": 44}}, "known_errors": ["Against 9 binding energies of H, O and small molecules on Ru, Rh and Ir, derived from measurements, the mean absolute error was 0.33 eV (29% of the mean size) in rev-vdW-DF2, 0.49 (43%) in r²SCAN+rVV10, 0.33 (29%) in optB88-vdW and 0.29 (25%) in RPBE. In rev-vdW-DF2, all of them were too strong. RPBE's error is mostly that of NH₃ and two alkanes, which it binds too weakly or not at all. In rev-vdW-DF2, 7 differences between them of over 0.2 eV (0.61 on average) were 25% off, and 100% had the right sign. So rev-vdW-DF2 missed our pass mark (0.2 eV and 25%, with differences under 50% off and 85% right in sign). Trends between faces are barely tested. No measured case had a halogen, a precursor or a large ligand, or was on Mo or a compound.", "In all 26 whole reactions that were checked against tabulated enthalpies (of metal halides, carbonyls and RuO₄), all four methods put the way from the gaseous precursor to the film too far uphill, by a mean 1.6 to 1.9 eV a molecule (47% to 57% of the mean size). Their spread doesn't show this error, and how it's shared among the steps is unknown.", "That check is of clean faces. Among spectators only two values were checked, water's binding among O on Ru and CO's barrier to burning among O on Rh (with 0.44 of a layer, against the measured 0.5), and the mean absolute error was 0.18 eV (20% of the mean size) in rev-vdW-DF2, 0.33 (37%) in r²SCAN+rVV10, 0.18 (21%) in optB88-vdW and 0.27 (30%) in RPBE. These are too few for a pass.", "A lower arrangement may exist. A fragment that is no step's reactant has seldom had such a start.", "Of 161 random states and tops on covered faces, a search twice as long from another seed found one lower by over 0.1 eV for 29 (18%), by 1.12 eV at most, and only a higher one for 25. It found one for 1 of the 2 that had none.", "In 14 random cases with no spin in the narrower cells, VASP's r²SCAN+rVV10 gave the saddles' heights over their two ends within 0.008 eV of this program's on average (1.0% of their mean size), and 0.04 eV at worst."], "search": "The learned potential PET-MAD relaxed 112 starts, and then 64 changes to the lowest. The starts brought the free molecule down onto the layer, and as that could bond its centre to the surface, 48 more were docked. Another learned potential relaxed the lowest again, with more starts. DFT relaxed 5 of the proposed structures.", "reaction": "Al(CH3)2Cl(g) → Al(CH3)2Cl*", "its_energy_eV": {"covered": {"rev-vdW-DF2": -2.42, "r²SCAN+rVV10": -2.83, "optB88-vdW": -2.37, "RPBE": -1.06, "range": "1.77 eV, 82% of their mean size (0.46 eV without RPBE)", "signs": "agree"}, "clean": {"rev-vdW-DF2": -1.62, "r²SCAN+rVV10": -1.86, "optB88-vdW": -1.57, "RPBE": -0.56}}, "rise_from_the_clean_face_eV": {"rev-vdW-DF2": -0.8, "r²SCAN+rVV10": -0.97, "optB88-vdW": -0.8, "RPBE": -0.51, "range": "0.46 eV, 60% of their mean size (0.17 eV without RPBE)", "signs": "agree"}, "in_rev-vdW-DF2": {"bonded": "Al to 3 Rh; C to 1 Rh; Cl to 2 Rh", "bonded_on_the_clean_face": "Al to 2 Al and 2 Rh; C to 1 Rh; Cl to 1 Al", "bonds_to_the_slab_Å": {"Al1–Rh(l)": [2.44, 2.51, 2.6], "C6–Rh(l)": [2.12], "Cl10–Rh(l)": [2.5, 2.56]}, "own_bonds_Å": {"Al1–C2": 1.96, "Al1–C6": 2.42, "Al1–Cl10": 2.48}, "bader_charge_e": 0.56, "bader_charges_e": {"Al1": 2.11, "C2": -0.71, "C6": -0.3, "Cl10": -0.58}, "work_function_eV": {"the_layer_alone": 5.35, "with_it": 4.93}, "wavenumbers_cm-1": "52 60 63 86 118 124 137 154 162 180 218 264 430 631 649 656 666 721 1170 1210 1358 1391 1396 1403 2829 2900 2936 2958 3017 3018", "structure_Å": "Al1 0.00 0.00 3.99; C2 -0.38 -0.82 5.73; H3 0.33 -1.64 5.93; H4 -0.32 -0.09 6.56; H5 -1.39 -1.24 5.72; C6 2.07 1.23 4.25; H7 3.16 1.03 4.24; H8 1.90 2.29 4.47; H9 1.71 0.65 5.13; Cl10 -1.41 2.04 4.14; Rh(l) 0.05 -1.59 2.06; Rh(l) 1.48 0.85 2.24; Rh(l) -1.14 0.92 1.85; Rh(l) -0.97 3.58 2.21"}, "doubts": ["Some of these results are doubtful; see the notes after them."], "notes_on_the_results": {"doubts": ["In rev-vdW-DF2 3 of 5 starts of Al(CH3)2Cl* didn't stay as they were. The lowest of those became Al(CH3)Cl* + CH3*, 0.20 eV below the given state, which may be short-lived.", "On PET-MAD 33 of 112 starts of Al(CH3)2Cl* broke up, so it may split as it lands. Its state is only the lowest that stayed whole."]}, "run_times": ["a search for a fragment's layers with the learned potential PET-MAD (88 atoms): 1,387 s on 16 vCPUs (AMD EPYC).", "anneals by molecular dynamics, and relaxations with a learned potential, and not DFT (80 atoms): 131 s on one shared H100.", "relaxations with a learned potential, and not DFT, 2 runs (80 to 90 atoms): 2 to 18 s each on one shared H100.", "rev-vdW-DF2 relaxation of a slab in our DFT code, 10 runs (80 to 90 atoms): 64 to 367 s each on 16 vCPUs (AMD EPYC, Intel Xeon).", "rev-vdW-DF2 single point on a slab in our DFT code, with a search for lower electronic states, 5 runs (80 to 90 atoms): 24 to 729 s each on 16 vCPUs (AMD EPYC, Intel Xeon).", "a search for a fragment's poses with the learned potential PET-MAD (90 atoms): 1,042 s on 16 vCPUs (Intel Xeon).", "r²SCAN+rVV10 single point on a slab in our DFT code, with a search for lower electronic states, 2 runs (80 to 90 atoms): 124 to 129 s each on 16 vCPUs (AMD EPYC, Intel Xeon).", "optB88-vdW single point on a slab in our DFT code, with a search for lower electronic states, 2 runs (80 to 90 atoms): 48 to 79 s each on 16 vCPUs (AMD EPYC, Intel Xeon).", "RPBE single point on a slab in our DFT code, with a search for lower electronic states, 2 runs (80 to 90 atoms): 48 to 63 s each on 16 vCPUs (AMD EPYC, Intel Xeon).", "rev-vdW-DF2 force constants of an adsorbate by finite differences in our DFT code, 2 runs (90 atoms): 396 to 424 s each on 16 vCPUs (AMD EPYC)."]}